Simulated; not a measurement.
{"formula": "YIrSi2", "space_group": "Cmcm", "property": "electric field gradients and quadrupole couplings", "method": {"name": "r²SCAN", "program": "dft", "known_error": "These runs use's own PAW data, which differ from the ground state's."}, "notes": ["The gradients are for atoms at rest. Vzz is the tensor's principal value of largest size. A coupling is the size of eQVzz/h, for the isotope's tabulated quadrupole moment Q (Stone, IAEA, INDC(NDS)-0833, 2021). A site's number counts its element's sites in the structure's order.", "Spin–orbit coupling is left out, which can move the gradients at and beside Ir. In our tests it moved some heavy elements' by next to nothing, and Bi's in Bi₂Se₃ by over half."], "caution": "Some of these results are doubtful; see the notes after them.", "values": {"sites": {"Y": {"Vzz_1e21_V_per_m2": 3.63, "asymmetry": 0.32}, "Ir": {"Vzz_1e21_V_per_m2": 4.73, "asymmetry": 0.32, "Vzz_axis": "along a", "isotope": "191Ir", "quadrupole_coupling_size_MHz": 93.2, "highest_NQR_line_MHz": 47.4}, "Si1": {"Vzz_1e21_V_per_m2": -3.52, "asymmetry": 0.92}, "Si2": {"Vzz_1e21_V_per_m2": -1.27, "asymmetry": 0.11}}}, "structure": {"cell": {"a": 4.118, "b": 16.686, "c": 4.166}, "sites": [["Y", "4c", 0, 0.1053, 0.25], ["Ir", "4c", 0, 0.3237, 0.25], ["Si", "4c", 0, 0.463, 0.25], ["Si", "4c", 0, 0.7488, 0.25]], "relaxed_in": "r²SCAN", "starting_structure": "a calculated one from the Alexandria database"}, "ground_state": {"method": "r²SCAN", "program": "dft", "energy_above_hull_meV_per_atom": 25, "magnetic_order": "none"}, "notes_on_the_results": {"notes": ["At Ir, a coarser mesh of k-points changes the gradient by 10%.", "By Löwdin's projections in the DFT code, Ir's d orbitals hold 8.17 electrons, and dxy + dx²−y² − (dxz + dyz)/2 − dz² is 0.00, with z along the axis of Vzz. These counts move charge from anions to cations, so they compare only between sites with like neighbours, and to about 0.03 electron. A positive imbalance makes Vzz more positive, but uneven p orbitals, which aren't counted, often outweigh it.", "The gradient at Ir is less sure than the known error says.", "At Y, Si1 and Si2, a coarser mesh of k-points may change the gradient by up to a quarter, or by 0.04 × 10²¹ V/m² where it is small.", "Where the asymmetry is near 1, Vzz's sign and axis say little.", "The remaining notes are on the crystal's structure and ground state.", "Another structure of this formula, one built by analogy with a form of YIrGe₂, in space group Immm, lies 8 meV per atom below the crystal."]}, "run_times": {"this_property": ["r²SCAN single point with electric field gradients (8 atoms, 2,750 k-points): 61 s on 4 vCPUs (Intel Xeon).", "r²SCAN single point with electric field gradients on a coarser k-mesh as a check (8 atoms, 1,296 k-points): 48 s on 4 vCPUs (Intel Xeon).", "r²SCAN single point (8 atoms, 576 k-points): 15 s on 4 vCPUs (Intel Xeon).", "Together these used 8.3 vCPU-minutes."]}}